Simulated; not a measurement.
{"formula": "TaNi4Pd", "space_group": "F-43m", "property": "surface energy and work function", "of": {"face": "(1 0 0)", "termination": "half a plane of Pd, with 2 Ni at 0.83 Å beneath it as cut"}, "method": {"name": "r²SCAN on a slab", "program": "dft", "known_error": "In our r²SCAN tests on four faces of Fe and Ni, work functions were 0.25 to 1.0 eV too low, and Fe's mean surface energy matched measurement; other magnets' are untested."}, "notes": ["The slab was started in the crystal's magnetic order, and no other was tried at the face.", "The surface stress is rough: in our test on one face of a metal, it went from 0.8 to 1.9 N/m with the mesh and the thickness.", "The cut leaves half of one plane on each side, and a face that ends in a whole plane can have very different values.", "The cut breaks 27.4 Ni–Pd (2.74 Å), 18.3 Ni–Ni (2.34 Å), 18.3 Ta–Ni (2.74 Å) and 9.1 Ta–Pd (2.86 Å) bonds per nm², for the two new faces together.", "The slab is bare and stoichiometric. A learned potential (PET-OMat) chose its cut and starting positions, from which r²SCAN relaxed it. A reconstruction may have been missed, and no other thickness was tried.", "The values leave out spin–orbit coupling."], "caution": "Some of these results are doubtful; see the notes after them.", "structure": {"cell": {"a": 6.616}, "sites": [["Ta", "4a", 0, 0, 0], ["Ni", "16e", 0.6247, 0.6247, 0.6247], ["Pd", "4c", 0.25, 0.25, 0.25]], "relaxed_in": "r²SCAN", "starting_structure": "a calculated one from the Alexandria database", "slab": {"atoms": 48, "thickness_A": 13.2, "surface_cell": {"a": 6.62, "b": 6.62, "gamma": 90.0}}}, "values": {"surface_energy_J_per_m2": 2.61, "work_function_eV": 4.85, "tensile_surface_stress_averaged_over_directions_N_per_m": 2.1, "outer_atoms_move_out_from_slab_middle_A": {"Pd": -0.21}}, "ground_state": {"method": "r²SCAN", "program": "dft", "energy_above_hull_meV_per_atom": 0, "magnetic_order": "ferromagnetic", "kind_of_order_is_decided_in_this_method": false}, "notes_on_the_results": {"notes": ["Those differ slightly, which adds to the error of any difference between the runs, and can by itself fail a check.", "Another cut of this face gives 2.65 J/m², as the mean of its two sides.", "The remaining notes are on the crystal's structure and ground state.", "The magnetic order is undecided, since the lowest states are too close to rank with confidence. DFT often gives a metal weak moments that the real one lacks, so this one's may not be real."]}, "run_times": {"this_property": ["The learned potential PET-OMat, first guess at the structure, which DFT may not use (6 atoms): 7 s on 4 vCPUs (AMD EPYC).", "The learned potential PET-OMat, screening and relaxations of candidate slabs, 3 runs (at most 96 atoms): from 58 s (1 face) to 2.2 min (7 faces) on 16 vCPUs (AMD EPYC), summing to 4.3 min.", "r²SCAN relaxation in a fixed cell, with its SCF unconverged (18 atoms, 64 k-points, spin-polarised, cell with vacuum): 6.8 min on 16 vCPUs (Intel Xeon).", "r²SCAN relaxation in a fixed cell (18 atoms, 64 k-points, spin-polarised, cell with vacuum, 4 steps): 20 min on 16 vCPUs (Intel Xeon).", "r²SCAN single point, 6 runs (spin-polarised): from 63 s (18 atoms, 144 k-points, cell with vacuum) to 4.6 min (48 atoms, 81 k-points, cell with vacuum) on 16 vCPUs (Intel Xeon), summing to 17 min.", "r²SCAN single point, 3 runs (6 atoms, spin-polarised): from 3.4 min (2,448 k-points) to 8.2 min (3,024 k-points) on 4 vCPUs (Intel Xeon), summing to 16 min.", "r²SCAN relaxation in a fixed cell, 4 runs (spin-polarised, cell with vacuum): from 2.9 min (30 atoms, 48 k-points, 4 steps) to 5.1 min (48 atoms, 36 k-points, 4 steps) on 16 vCPUs (Intel Xeon), summing to 15 min.", "Together these used 18 vCPU-hours.", "These runs were for 5 cuts of its faces together."]}}